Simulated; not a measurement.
{"formula": "CsAuHg", "space_group": "Pmma", "property": "relaxed structure and formation energy", "method": {"name": "r²SCAN", "program": "our DFT code", "known_error": "On alloys and other crystals with few anions or none in our tests, it missed measured formation enthalpies by 0.05 eV per atom and volumes by 1.5% on average. Its competing phases and elements may have used any of our builds. Put on one zero, their energies agreed within 0.13 meV per atom in nine of ten, but about one magnetic run in fifty ended in another state."}, "notes": ["A learned potential took the relaxation's first steps, and DFT finished it. No distortion of lower symmetry was looked for, except any that an order of spins or orbitals brings, so the crystal may be unstable against one.", "The values with spin–orbit coupling rest on a further run, with no atom moved. All the others leave it out. In our tests on six compounds, our DFT code and VASP differed by 0.01 eV per atom on average in the coupling's effect on the formation energy.", "The hull is built from a list of measured and predicted phases of these elements, in the same method. Most of those were relaxed by a learned potential and then loosely by DFT, which in a few left the potential's cell as it was.", "In our tests the cohesive energies of 22 transition metals missed by 0.4 eV per atom on average, and a compound carries its elements' errors in proportion.", "The states at the Fermi level are averaged over about 0.1 eV.", "The formation energy is relative to bcc Cs, fcc Au and solid Hg."], "structure": {"cell": {"a": 5.375, "b": 5.475, "c": 7.619}, "sites": [["Cs", "2e", 0.25, 0, 0.2546], ["Au", "2b", 0, 0.5, 0], ["Hg", "2f", 0.25, 0.5, 0.6481]], "relaxed_in": "r²SCAN", "before_relaxation": {"source": "a calculated one, made by putting other elements into a structure from the Materials Project or the Crystallography Open Database and relaxing it with the learned potential PET-OMat", "space_group": "Pmma", "cell": {"a": 5.457, "b": 5.569, "c": 7.927}, "sites": [["Cs", "2e", 0.25, 0, 0.2505], ["Au", "2b", 0, 0.5, 0], ["Hg", "2f", 0.25, 0.5, 0.6545]]}}, "values": {"formation_energy_eV_per_atom": -0.304, "energy_above_hull_meV_per_atom": 21, "cohesive_energy_eV_per_atom": 1.83, "band_gap_eV": 0.0, "states_at_fermi_level_per_eV_per_atom": 0.28, "unenhanced_sommerfeld_coefficient_mJ_per_K2_per_mol_of_atoms": 0.67, "density_g_per_cm3": 7.86, "volume_Å3_per_atom": 37.37, "magnetic_order": "none", "formation_energy_with_spin_orbit_eV_per_atom": -0.289, "band_gap_with_spin_orbit_eV": 0.0, "states_at_fermi_level_with_spin_orbit_per_eV_per_atom": 0.29, "dimensions_of_bonding": 3, "is_polar": false, "nearest_neighbours_Å": {"Au–Au": 2.69, "Au–Hg": 3.0, "Cs–Au": 3.61}, "neighbours": {"Cs": "4 Au at 3.61 Å, 6 Hg (4 at 3.91 and 2 at 4.06 Å) and 4 Cs (2 at 4.61 and 2 at 4.72 Å)", "Au": "2 Au at 2.69 Å (180° apart), 2 Hg at 3.00 Å and 4 Cs at 3.61 Å", "Hg": "2 Au at 3.00 Å (53° apart), 2 Hg at 3.51 Å and 6 Cs (4 at 3.91 and 2 at 4.06 Å)"}, "lowest_mixture_of_other_formulas": [{"formula": "Cs3Au2Hg3", "space_group": "Cmcm", "share_of_atoms": 0.593, "formation_energy_eV_per_atom": -0.33, "structure_is_by_analogy": true}, {"formula": "CsAuHg2", "space_group": "Pnma", "share_of_atoms": 0.222, "formation_energy_eV_per_atom": -0.284, "structure_is_from": "Alexandria"}, {"formula": "Cs3Au7", "space_group": "Cmmm", "share_of_atoms": 0.185, "formation_energy_eV_per_atom": -0.313, "structure_is_by_analogy": true}], "energy_above_that_mixture_meV_per_atom": 13}, "notes_on_the_results": {"notes": ["The crystal lies 21 meV per atom above another structure of this formula, one built by analogy with a form of KAuHg, in space group C2/m. That structure has a formation energy of −0.325 eV per atom and 33.7 Å³ per atom, and is listed with 6 atoms in its primitive cell. On its own mesh of k-points, that structure's gap is zero in r²SCAN.", "No lower state came from starting with parallel spins.", "Its electrons could fill whole bands, but these overlap the next by at least 1.55 eV."]}, "run_times": {"relaxation_and_ground_state": ["The learned potential PET-MAD, first guess at the structure, which DFT may not use (6 atoms): 11 s on 4 vCPUs (Intel Xeon).", "Our DFT code, r²SCAN single point, 4 runs (6 atoms): from 16 s (150 k-points, light settings) to 35 s (150 k-points, spin-polarised, light settings) on 4 vCPUs (Intel Xeon), summing to 1.8 min.", "Our DFT code, r²SCAN relaxation, 2 runs (6 atoms): 20 s (392 k-points, 5 steps) and 21 s (200 k-points, 6 steps) on 16 vCPUs (Intel Xeon).", "Our DFT code, r²SCAN single point with band energies (6 atoms, 200 k-points, bands at 172 k-points): 4 s on 16 vCPUs (AMD EPYC).", "Our DFT code, r²SCAN single point with density of states (6 atoms, 96 k-points, 768-point k-mesh for the density of states): 37 s on 4 vCPUs (Intel Xeon).", "Our DFT code, r²SCAN+SOC single point with density of states (6 atoms, 96 k-points, 768-point k-mesh for the density of states): 13 s on 16 vCPUs (AMD EPYC).", "Together these used 26 vCPU-minutes."]}}